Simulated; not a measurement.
{"title": "Diffusion of Os through hexagonal VN, by N vacancies", "series": ["Guests in hexagonal VN, on the N site", "Os in conducting nitrides, on a non-metal's site"], "method": "Plane-wave PAW DFT in our DFT code, in a neutral periodic cell of the ideal crystal, of fixed size, at 0 K, with no zero-point energy or spin–orbit coupling. The learned potential PET-OMat-S 1.0 proposed starting structures, and gives none of the values. r²SCAN relaxed them with quicker settings: a 2×2×2 k-mesh, a smearing of 0.2 eV, coarser grids, larger cores for a host's late metals, and plane waves that fade out around 390 eV. r²SCAN's energies are single points at those structures, on a 6×6×6 mesh (interpolated from a coarser one) with that cutoff at 570 eV and a search for lower electronic and magnetic states, and are extrapolated from a smearing of 0.1 eV to none. PBEsol, RPBE and optB86b-vdW gave single points on the coarse mesh, with spin only where r²SCAN has moments and with those structures stretched to each one's own lattice, and take r²SCAN's correction for the mesh.", "search": "The potential found 13 forms and tried 85 paths between them. r²SCAN then made 20 relaxations, screened the saddles that could matter by single points, and made 16 climbing-image elastic bands, from bent starts. No saddle's vibrations were calculated. The search allows one vacancy, within 4.8 Å of the guest, and at most one host atom on a wrong site, so it leaves out clusters of vacancies. This is diffusion through the perfect lattice, while in a real film grain boundaries are often much faster.", "definitions": "The migration barrier is the highest saddle of the lowest path found on which the guest can travel without end, over the defect's lowest form. The pair has to travel as a whole, so the vacancy must also get round the guest, or leave it and come back. A binding energy is positive where the two attract. The activation energies are the highest saddle over the lone guest on its site, with and without the cost of making the vacancy, and hold at low temperature while few guests are paired. But where a vacancy costs less than the binding energy, most guests on these sites are paired in equilibrium, so the one with equilibrium vacancies counts from the pair, and equals the migration barrier. Clusters aren't allowed for. A guest that prefers another sort of site has to pay that difference too. A removed host atom goes to a reservoir at either of two limits. Each is where the host meets that pure element (body-centred cubic V; N₂ gas) or, if that comes first, where the other element's vacancies cost nothing. Each method has its own limits, which are named as in r²SCAN. These are outer bounds, which ignore antisites, the host's other compounds and any that the guest would form. A relaxation volume is by how much the defect would swell the crystal at a fixed shape (which the bulk modulus also assumes), and directions are on the conventional cell's three axes.", "known_errors": "Against measurements, the main method's activation energies with equilibrium vacancies, taken at a pure element's chemical potential or midway between the two and not at these records' narrower limits, were 51% off on average (2.25 eV, and at worst 101% too high, for Mo in MoSi₂) for 10 cases in TiC, ZrC, NbC, NiAl, MoSi₂, TiSi₂, CoSi₂ and TiN, and 9 were too high. That misses our mark for the values. The other functionals erred alike. The cell's size and the search's limits explain a part. The rest, which wasn't tested, is probably that real samples are off stoichiometry, and diffuse by clusters of defects or along boundaries. So diffusion in a real film may be many decades faster. The barrier wasn't checked apart from the other terms. In tests, a final mesh 1.6 times as dense moved 9 barriers by 0.01 eV on average (0.4% of their size, and 0.03 eV at most), and 21 vacancies' formation energies by 0.03 eV on average (1.4% of their size, and 0.13 eV at most). Cells of twice the size moved 14 barriers by 0.09 eV on average (3.0% of their size, and 0.39 eV at most), and 12 vacancies' formation energies by 0.07 eV on average (2.3% of their size, and 0.29 eV at most). VASP in our DFT code's place moved 7 barriers by 0.01 eV on average (0.3% of their size, and 0.02 eV at most), and 4 vacancies' formation energies by 0.01 eV on average (0.3% of their size, and 0.02 eV at most). The search can miss a lower path or form. Of 53 routes that a test searched again, twice as hard and with other potentials, 4 ended with a saddle or a resting form over 0.1 eV lower, and 2 with one that much higher, by up to 23% of the barrier. Binding energies are less sure in proportion. The denser mesh moved 7 of them by 0.03 eV on average (9% of their size, and 0.06 eV at most), and the larger cells moved 10 by 0.04 eV (10%, and 0.14 eV at most).", "doubts": ["Some of these results are doubtful; see the notes after them."], "host": {"name": "hexagonal VN", "structure": "WC type", "space_group": "P-6m2 (187)", "r²SCAN lattice constants, Å": [2.728, 2.728, 2.633], "r²SCAN bulk modulus, GPa": 359, "supercell": "128 sites, at least 10.53 Å from their images", "formation energy, eV per atom": {"r²SCAN": -1.35, "PBEsol": -1.38, "RPBE": -0.97, "optB86b-vdW": -1.37}, "r²SCAN mean Bader charges, e": {"V": 1.49, "N": -1.49}, "r²SCAN chemical potentials, in eV from the pure elements'": {"V-rich": {"V": 0.0, "N": -2.71}, "N-rich": {"V": -2.71, "N": 0.0}}}, "values": {"migration barrier, eV": {"r²SCAN": 3.93, "PBEsol": 3.84, "RPBE": 3.54, "optB86b-vdW": 3.8}, "vacancy's formation energy, eV": {"against pure N": {"r²SCAN": 3.86, "PBEsol": 3.91, "RPBE": 2.97, "optB86b-vdW": 3.89}, "V-rich": {"r²SCAN": 1.16, "PBEsol": 1.15, "RPBE": 1.02, "optB86b-vdW": 1.16}, "N-rich": {"r²SCAN": 3.86, "PBEsol": 3.91, "RPBE": 2.97, "optB86b-vdW": 3.89}}, "activation energy with equilibrium vacancies, eV": {"V-rich": {"r²SCAN": 3.93, "PBEsol": 3.84, "RPBE": 3.54, "optB86b-vdW": 3.8}, "N-rich": {"r²SCAN": 5.83, "PBEsol": 5.75, "RPBE": 4.79, "optB86b-vdW": 5.77}}, "binding energy of the lowest pair, eV": {"r²SCAN": 1.96, "PBEsol": 1.99, "RPBE": 1.72, "optB86b-vdW": 1.93}, "activation energy at a fixed concentration of vacancies, eV": {"r²SCAN": 1.97, "PBEsol": 1.84, "RPBE": 1.82, "optB86b-vdW": 1.87}, "r²SCAN binding energy of a pair 4.72 Å apart, partly with the quicker settings, eV": 0.02, "the path's highest hop that moves the guest": {"in which": "an atom of N moves 2.8 Å", "its top over the lowest pair, eV": {"r²SCAN": 3.93, "PBEsol": 3.84, "RPBE": 3.54, "optB86b-vdW": 3.8}}, "directions": "That barrier is for travel within the (0 0 1) plane or any equivalent. A vacancy that goes further than 4.8 Å from the guest wasn't tried, and might open more directions at that barrier.", "migration barrier in all three dimensions (an upper bound), eV": {"r²SCAN": 3.97, "PBEsol": 4.02, "RPBE": 3.54, "optB86b-vdW": 3.92}, "agreement": "r²SCAN, PBEsol, RPBE and optB86b-vdW put the migration barrier from 3.54 to 3.93 eV, a spread of 10% of r²SCAN's value."}, "rates": {"about": "Each is log₁₀ of a rate in s⁻¹, as ν exp(−E/kT) with that functional's energy. ν is 12 THz, the frequency in a sine-shaped well of the limiting hop's r²SCAN height, length and mass. That leaves out the entropy and the number of equivalent hops, which can add two or more decades, and an error of 0.1 eV is 0.75 decades at 400 °C.", "one pair's passages over the highest saddle": {"100 °C": {"r²SCAN": -39.9, "PBEsol": -38.7, "RPBE": -34.7, "optB86b-vdW": -38.3}, "400 °C": {"r²SCAN": -16.3, "PBEsol": -15.6, "RPBE": -13.4, "optB86b-vdW": -15.4}, "800 °C": {"r²SCAN": -5.3, "PBEsol": -4.9, "RPBE": -3.5, "optB86b-vdW": -4.8}}}, "the lowest form, in r²SCAN": {"form": "The guest lies off the sites, 0.8 Å from the nearest. Empty or shared sites: N (0.8 Å from the guest), V (1.3 Å from the guest), N (3.1 Å from the guest). An atom of V (2.3 Å from the guest) lies off the sites, 1.94 Å from an atom of N.", "guest's nearest atoms' distances, Å": {"V": [2.25, 2.28, 2.3, 2.31, 2.68, 2.68], "N": [2.27, 2.3, 2.32, 2.86, 2.89]}, "guest's Bader charge, e": -0.56, "guest's Bader volume, Å³": 16.0, "guest's moment, μB": 0.0, "relaxation volume, Å³": 12.6, "atoms around the guest (x y z from it, Å)": "V 0.94 0.53 -1.97; N -0.53 -0.33 2.19; V -2.05 0.51 0.88; V -0.58 -2.05 0.87; N 0.85 2.07 -0.54; V 1.67 0.52 1.51; N 2.25 -0.32 -0.46; V -1.92 0.48 -1.81; V -0.53 -1.91 -1.81; N -1.93 2.05 -0.50; N 0.82 -2.73 -0.51; V -0.53 2.81 0.81; V 2.20 -1.94 0.78; N 0.81 2.11 2.22; N -0.53 -0.31 -3.12; N -3.25 -0.31 -0.50; N -1.89 -2.69 -0.49; V -0.54 2.84 -1.82; V 2.20 -1.90 -1.82"}, "the highest saddle, in r²SCAN": {"on a hop in which": "an atom of N moves 2.8 Å", "that atom's nearest atoms' distances, Å": {"V": [1.89, 1.89, 2.15, 2.15, 2.33, 2.33], "N": [2.16], "Os": [2.4]}, "guest's nearest atoms' distances, Å": {"N": [2.11, 2.4], "V": [2.18, 2.18, 2.22, 2.22, 2.68, 2.68]}, "guest's Bader charge, e": -0.89, "guest's Bader volume, Å³": 16.8, "guest's moment, μB": 0.01, "relaxation volume, Å³": 18.3, "atoms around the guest (x y z from it, Å)": "N -1.47 1.52 0.00; V 1.48 -0.11 1.59; V 1.48 -0.11 -1.60; V -1.69 -0.09 1.44; V -1.69 -0.09 -1.44; N 2.38 0.36 0.00; V -0.13 2.32 1.33; V -0.13 2.32 -1.33; V -0.08 -2.42 1.33; V -0.08 -2.42 -1.33; N -0.11 -0.91 2.69; N -0.11 -0.91 -2.69; N -2.91 -0.88 0.00; N 1.28 1.52 2.64; N 1.28 1.52 -2.64; N -1.49 1.49 2.67; N -1.49 1.49 -2.67; N 1.28 -3.18 0.00"}, "path": {"about": "Energies here are r²SCAN's with the quicker settings, over form A, which is the lowest with the final ones. These hops can be repeated without end, and each round advances the guest by 2.36 Å along [2 1 0] on average.", "forms": {"A": {"energy, eV": 0.0, "form": "The guest lies off the sites, 0.8 Å from the nearest. Empty or shared sites: N (0.8 Å from the guest), V (1.3 Å from the guest), N (3.1 Å from the guest). An atom of V (2.3 Å from the guest) lies off the sites, 1.94 Å from an atom of N."}, "B": {"energy, eV": 0.5, "form": "The guest lies off the sites, 0.93 Å from the nearest. Empty sites: N (0.9 Å from the guest), N (1.9 Å from the guest)."}, "C": {"energy, eV": 1.85, "form": "The guest lies off the sites, 0.84 Å from the nearest. Empty sites: N (0.8 Å from the guest), N (3.9 Å from the guest)."}, "D": {"energy, eV": 0.97, "form": "The guest is on a site of N, 0.54 Å from its centre. Empty site: N (2.4 Å from the guest)."}}, "hops": [{"from": "B", "to": "C", "in which": "an atom of N moves 2.61 Å", "top, eV": 3.81}, {"from": "C", "to": "B", "in which": "an atom of N moves 2.61 Å", "top, eV": 3.81}, {"from": "B", "to": "D", "in which": "an atom of N moves 2.8 Å", "top, eV": 3.93}, {"from": "D", "to": "B", "in which": "the guest moves 0.83 Å", "top, eV": 1.31}, {"from": "B", "to": "B", "in which": "the guest moves 1.04 Å", "top, eV": 0.99}]}, "notes_on_the_results": {"doubts": ["The host's atoms are arranged otherwise in the lowest pair than round the lone vacancy. The other methods take r²SCAN's choice for each, which may itself make their binding energies differ."]}, "run_times": ["r²SCAN relaxation of the perfect supercell, in our DFT code (128 atoms): 50 s on 16 vCPUs (AMD EPYC).", "r²SCAN single points at the full cutoff, on the fine mesh with a search for lower electronic states, and on the coarse mesh, in our DFT code, 8 runs (127 to 128 atoms): 32 to 99 s each on one H100.", "single points in PBEsol, RPBE, optB86b-vdW, in our DFT code, 4 runs (127 to 128 atoms): 11 to 140 s each on one H100.", "relaxations of a reference crystal or molecule in each functional, in our DFT code, 8 runs (1 to 2 atoms): 5 to 28 s each on 8 vCPUs (AMD EPYC, AMD EPYC 9755).", "a search for forms and paths with the learned potential PET-OMat-S 1.0, which only proposes structures (127 atoms): 738 s on 8 vCPUs (Intel Xeon).", "a stretch of the search for the lowest path, which is many r²SCAN relaxations and elastic bands, in our DFT code (127 atoms): 1,398 s on one H100.", "a search for single sites' forms with the learned potential PET-OMat-S 1.0, which only proposes structures, 2 runs (127 to 128 atoms): 110 to 530 s each on 4 vCPUs (AMD EPYC).", "r²SCAN relaxations of one site, in our DFT code, 2 runs (127 to 128 atoms): 49 to 897 s each on 8 vCPUs (AMD EPYC, AMD EPYC 9755)."]}